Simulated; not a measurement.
{"formula": "Ru3Ir5", "space_group": "I-4m2", "property": "electric field gradients and quadrupole couplings", "method": {"name": "r²SCAN", "program": "our DFT code", "known_error": "In our tests on 74 crystals, 83 quadrupole couplings of various elements lay typically 10% from the measured ones, and within 25% four times in five, though small ones can be far off."}, "notes": ["The gradients are for atoms at rest. Vzz is the tensor's principal value of largest size. A coupling is the size of eQVzz/h, for the isotope's tabulated quadrupole moment Q (Stone, IAEA, INDC(NDS)-0833, 2021). A site's number counts its element's sites in the structure's order. The gradients are calculated with harder PAW data than usual, which can change the gradients at elements other than Ir by about a tenth.", "Spin–orbit coupling is left out, which can move the gradients at and beside Ir. In our tests it moved some heavy elements' by next to nothing, and Bi's in Bi₂Se₃ by over half."], "caution": "Some of these results are doubtful; see the notes after them.", "values": {"sites": {"Ru1": {"Vzz_1e21_V_per_m2": -0.4, "asymmetry": 0.0, "isotope": "101Ru", "quadrupole_coupling_size_MHz": 4.45, "highest_NQR_line_MHz": 1.34}, "Ru2": {"Vzz_1e21_V_per_m2": 0.43, "asymmetry": 0.57, "isotope": "101Ru", "quadrupole_coupling_size_MHz": 4.76, "highest_NQR_line_MHz": 1.35}}}, "structure": {"cell": {"a": 3.82, "c": 15.278}, "sites": [["Ru", "2a", 0, 0, 0], ["Ru", "4f", 0, 0.5, 0.1231], ["Ir", "2b", 0, 0, 0.5], ["Ir", "4e", 0, 0, 0.2509], ["Ir", "4f", 0, 0.5, 0.6252]], "relaxed_in": "r²SCAN", "starting_structure": "a calculated one from the Alexandria database"}, "ground_state": {"method": "r²SCAN", "program": "our DFT code", "energy_above_hull_meV_per_atom": 11, "magnetic_order": "none"}, "notes_on_the_results": {"notes": ["At Ir1, a coarser mesh of k-points changes the gradient by 14%.", "At Ir3, a coarser mesh of k-points changes the gradient by 16%.", "By Löwdin's projections, Ir1's d orbitals hold 7.80 electrons, and dxy + dx²−y² − (dxz + dyz)/2 − dz² is +0.01, with z along the axis of Vzz; Ir2's d orbitals hold 7.84 electrons, and dxy + dx²−y² − (dxz + dyz)/2 − dz² is +0.02, with z along the axis of Vzz; Ir3's d orbitals hold 7.82 electrons, and dxy + dx²−y² − (dxz + dyz)/2 − dz² is −0.02, with z along the axis of Vzz. These counts move charge from anions to cations, so they compare only between sites with like neighbours, and to about 0.03 electron. A positive imbalance makes Vzz more positive, but uneven p orbitals, which aren't counted, often outweigh it.", "The gradient at Ir1, Ir2 and Ir3 is less sure than the known error says. In our repeats of gradients over 0.3 × 10²¹ V/m² that passed our other checks, our DFT code's and VASP's sizes differed by over a quarter at 17 of 48 sites of Ni and 12 of 44 of Ir, against 4% of all others.", "At Ru1 and Ru2, a coarser mesh of k-points may change the gradient by up to a quarter, or by 0.04 × 10²¹ V/m² where it is small."]}, "run_times": {"this_property": ["Our DFT code, r²SCAN single point with electric field gradients (8 atoms, 3,888 k-points, 800 eV cutoff): 1.9 min on 16 vCPUs (AMD EPYC).", "Our DFT code, r²SCAN single point with electric field gradients (8 atoms, 1,728 k-points, 800 eV cutoff): 3.2 min on 4 vCPUs (AMD EPYC).", "Our DFT code, r²SCAN single point (8 atoms, 800 k-points): 35 s on 4 vCPUs (AMD EPYC).", "Together these used 46 vCPU-minutes."]}}